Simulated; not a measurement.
{"material": "ZnO with uncompensated vacancies on 4.17% of the O sites, stress-free", "wanted": "its permittivity, stiffness and piezoelectric constants", "series": ["ZnO with n uncompensated anion vacancies, in a cell of 48 formula units, stress-free: the number n changes"], "method": "Plane-wave PAW DFT in our DFT code, at 0 K, in a neutral periodic cell of 48 formula units, Zn48O46, with a smooth cutoff centred at 570 eV (510 in HSE06). Structures were searched with the learned potential PET-MAD, and relaxed on the forces of r²SCAN+rVV10. Vacancies and guest anions are on the lowest sites that a search of the stress-free phase found. The cell's a and c are relaxed, and it keeps its hexagonal shape. Values in r²SCAN, PBEsol, LDA and HSE06 are each relaxed again in that functional, on its own lattice. Gaps are between the last filled and the first empty level on four k-points that include Γ, after a search for lower electronic states. Optical permittivities and Born charges are by perturbation theory, on k-points that our DFT code refines. The ions' harmonic response, the stiffness and the Berry phases are by finite differences on a shifted 2×2×2 k-mesh, and in HSE06 on those four points.", "definitions": "Permittivities are relative and at fixed strain, stiffnesses are at fixed field, and piezoelectric constants are the proper ones. All are those of one domain, with no part from moving walls, hopping defects or a change of phase. Axis 3 is c, from a cation to the anion that it bonds along c, and the tensors are averaged about it. d33f = e33/C33 and e31f = e31 − e33·C13/C33 are a clamped film's, kt² = e33²/(e33² + ε₀·ε33·C33), and the sound speed is the longitudinal one at open circuit. The effective polar frequency is that at which one vibration with all the Born charges' strength would give the ions' part of the permittivity. The shifts are means along axis 3, for a field or a strain along it, and linearity is tested only there. Coordinations are Hoppe's effective ones.", "known_errors": ["Mean errors of r²SCAN+rVV10 against measurements at room temperature, with marks that were set beforehand: undoped wurtzites' stiffness, 5% on 15 values (mark 10%); undoped wurtzites' piezoelectric constants, 17% on 6 values (mark 20%); undoped wurtzites' static permittivity, 8% on 5 values (mark 15%); d33 in wurtzite alloys other than AlScN, 57% on 4 values (mark 30%), which misses; their gain in d33, 37% on 6 changes with doping (mark 50%); wurtzites' optical permittivity, 12% on 11 values (mark 10%) and 37% on 5 changes with doping (mark 50%), which misses.", "For ZnO and its alloys alone, the sizes were off by these amounts: static permittivity +12 to +18% (2 values); constants e +9 to +43% (3 values); constants d +71 to +122% (2 values); stiffness −19 to +14% (5 values); optical permittivity +13 to +20% (7 values).", "Most alloys' measured values are films' or resonators', and laboratories differ by up to about half, so that error may not all be the method's. Strained films, GaN's piezoelectric constants and hosts other than AlN, GaN and ZnO weren't checked against measurements.", "Against denser k-meshes, in three alloys, the semilocal permittivities, stiffnesses and e33 moved by 0.2% at most, and the shears' e by under 2%.", "In 8 polar cells VASP, along our DFT code's patterns of shifts, differed on average by 12.6% in the ions' part of ε33, 1.2% in e33 and 0.3% in C33.", "In 12 nitride alloys, the standard deviation between two or three quasi-random arrangements was 0 to 8% in e33, 1 to 12% in d33f and 0 to 5% in ε33."], "phases": {"wurtzite": {"static_permittivity_33": {"r²SCAN+rVV10": 9.92, "r²SCAN": 10.09, "PBEsol": 10.97, "LDA": 10.26, "HSE06": 9.75}, "static_permittivity_11": {"r²SCAN+rVV10": 9.21, "r²SCAN": 9.36, "PBEsol": 10.22, "LDA": 9.59, "HSE06": 8.93}, "optical_permittivity_33": {"r²SCAN+rVV10": 4.56, "r²SCAN": 4.53, "PBEsol": 5.19, "LDA": 5.04, "HSE06": 4.04}, "optical_permittivity_11": {"r²SCAN+rVV10": 4.48, "r²SCAN": 4.45, "PBEsol": 5.09, "LDA": 4.94, "HSE06": 3.97}, "e33_C_per_m2": {"r²SCAN+rVV10": 1.27, "r²SCAN": 1.19, "PBEsol": 1.17, "LDA": 1.25, "HSE06": 1.05}, "e31_C_per_m2": {"r²SCAN+rVV10": -0.58, "r²SCAN": -0.54, "PBEsol": -0.55, "LDA": -0.59, "HSE06": -0.48}, "e15_C_per_m2": {"r²SCAN+rVV10": -0.45, "r²SCAN": -0.42, "PBEsol": -0.42, "LDA": -0.46, "HSE06": -0.35}, "d33_pm_per_V": {"r²SCAN+rVV10": 11.9, "r²SCAN": 10.9, "PBEsol": 11.0, "LDA": 11.0, "HSE06": 9.1}, "d31_pm_per_V": {"r²SCAN+rVV10": -5.6, "r²SCAN": -5.1, "PBEsol": -5.2, "LDA": -5.2, "HSE06": -4.2}, "d15_pm_per_V": {"r²SCAN+rVV10": -11.9, "r²SCAN": -10.7, "PBEsol": -11.3, "LDA": -11.7, "HSE06": -8.3}, "d33f_pm_per_V": {"r²SCAN+rVV10": 6.2, "r²SCAN": 5.89, "PBEsol": 5.92, "LDA": 5.7, "HSE06": 5.26}, "e31f_C_per_m2": {"r²SCAN+rVV10": -1.22, "r²SCAN": -1.13, "PBEsol": -1.12, "LDA": -1.22, "HSE06": -0.96}, "thickness_coupling_kt2_percent": {"r²SCAN+rVV10": 8.2, "r²SCAN": 7.3, "PBEsol": 6.7, "LDA": 7.3, "HSE06": 6.0}, "C33_GPa": {"r²SCAN+rVV10": 204, "r²SCAN": 202, "PBEsol": 198, "LDA": 219, "HSE06": 199}, "C11_GPa": {"r²SCAN+rVV10": 204, "r²SCAN": 201, "PBEsol": 194, "LDA": 214, "HSE06": 200}, "C12_GPa": {"r²SCAN+rVV10": 124, "r²SCAN": 118, "PBEsol": 114, "LDA": 129, "HSE06": 108}, "C13_GPa": {"r²SCAN+rVV10": 105, "r²SCAN": 100, "PBEsol": 97, "LDA": 110, "HSE06": 91}, "C44_GPa": {"r²SCAN+rVV10": 38, "r²SCAN": 39, "PBEsol": 37, "LDA": 39, "HSE06": 43}, "sound_speed_along_c_km_per_s": {"r²SCAN+rVV10": 6.17, "r²SCAN": 6.13, "PBEsol": 6.04, "LDA": 6.25, "HSE06": 6.1}, "gap_eV": {"r²SCAN+rVV10": 1.96, "r²SCAN": 1.94, "PBEsol": 1.56, "LDA": 1.63, "HSE06": 2.44}, "lattice_constants_A": {"r²SCAN+rVV10": [3.206, 5.151], "r²SCAN": [3.216, 5.169], "PBEsol": [3.209, 5.17], "LDA": [3.167, 5.107], "HSE06": [3.233, 5.19]}, "what_explains_them_in_r²SCAN+rVV10": {"c_over_a": 1.607, "mean_u": 0.383, "least_and_most_buckling_of_a_column_A": [0.6, 0.61], "volume_per_cation_site_A3": 22.93, "density_g_per_cm3": 5.845, "by_element": {"Zn": {"coordination": 3.8, "bond_A": 1.968, "bader_charge_e": 1.23, "born_charge_11_33_e": [2.05, 2.1], "shift_against_O_pm_per_MV_per_cm": 0.32, "shift_against_O_pm_per_percent_of_strain": 1.34}, "O": {"coordination": 4.0, "bond_A": 1.967, "bader_charge_e": -1.29, "born_charge_11_33_e": [-2.14, -2.19]}}, "vacancies'_and_guest_anions'_sites": [{"what": "anion vacancy", "bonded_sites": ["Zn", "Zn", "Zn", "Zn"], "nearest_vacancy_A": 5.2}, {"what": "anion vacancy", "bonded_sites": ["Zn", "Zn", "Zn", "Zn"], "nearest_vacancy_A": 5.2}], "effective_polar_frequency_11_33_per_cm": [394, 379], "ions'_part_of_the_permittivity_33": {"linear": 5.36, "between fields of ±1 MV/cm": 5.36}, "with_the_ions_clamped": {"e33_C_per_m2": -0.69, "C33_GPa": 308}, "ions'_part_of_e33_C_per_m2": {"linear": 1.95, "between strains of ±0.5%": 1.95}}}}, "changes": {"from": "ZnO, stress-free", "the wurtzite phase's static permittivity along c": {"r²SCAN+rVV10": 0.4, "r²SCAN": 0.44, "PBEsol": 0.11, "LDA": 0.15, "HSE06": 0.71, "methods_agree_on_the_sign": "yes"}, "the wurtzite phase's e33, in C/m²": {"r²SCAN+rVV10": -0.06, "r²SCAN": -0.07, "PBEsol": -0.08, "LDA": -0.07, "HSE06": -0.11, "methods_agree_on_the_sign": "yes"}, "the wurtzite phase's d33 with its plane clamped, in pm/V": {"r²SCAN+rVV10": 0.25, "r²SCAN": 0.18, "PBEsol": 0.17, "LDA": 0.19, "HSE06": -0.04, "methods_agree_on_the_sign": "too close to tell"}, "the wurtzite phase's thickness coupling kt², in %": {"r²SCAN+rVV10": -0.4, "r²SCAN": -0.5, "PBEsol": -0.2, "LDA": -0.2, "HSE06": -1.1, "methods_agree_on_the_sign": "yes"}, "the wurtzite phase's C33, in GPa": {"r²SCAN+rVV10": -19, "r²SCAN": -19, "PBEsol": -19, "LDA": -20, "HSE06": -20, "methods_agree_on_the_sign": "yes"}}, "r²SCAN+rVV10_structure_of_the_wurtzite_phase": {"cell_A": [[9.618, 0.0, 0.0], [0.0, 11.106, 0.0], [0.0, 0.0, 10.303]], "fractional_positions": {"Zn": "0.0000 0.0000 0.0296; 0.1636 0.2465 0.9989; 0.0000 0.1415 0.2460; 0.1644 0.4115 0.2491; 0.0000 0.0000 0.5296; 0.1636 0.2465 0.4989; 0.0000 0.1415 0.7460; 0.1644 0.4115 0.7491; 0.0000 0.5000 0.9993; 0.1653 0.7542 0.9989; 0.0000 0.6678 0.2490; 0.1450 0.9291 0.2464; 0.0000 0.5000 0.4993; 0.1653 0.7542 0.4989; 0.0000 0.6678 0.7490; 0.1450 0.9291 0.7464; 0.3309 0.9988 0.9989; 0.5000 0.2510 0.9993; 0.3328 0.1659 0.2493; 0.5000 0.4196 0.2493; 0.3309 0.9988 0.4989; 0.5000 0.2510 0.4993; 0.3328 0.1659 0.7493; 0.5000 0.4196 0.7493; 0.3313 0.5005 0.9996; 0.5000 0.7495 0.9992; 0.3292 0.6700 0.2488; 0.5000 0.9173 0.2485; 0.3313 0.5005 0.4996; 0.5000 0.7495 0.4992; 0.3292 0.6700 0.7488; 0.5000 0.9173 0.7485; 0.6691 0.9988 0.9989; 0.8364 0.2465 0.9989; 0.6672 0.1659 0.2493; 0.8356 0.4115 0.2491; 0.6691 0.9988 0.4989; 0.8364 0.2465 0.4989; 0.6672 0.1659 0.7493; 0.8356 0.4115 0.7491; 0.6687 0.5005 0.9996; 0.8347 0.7542 0.9989; 0.6708 0.6701 0.2488; 0.8551 0.9291 0.2464; 0.6687 0.5005 0.4996; 0.8347 0.7542 0.4989; 0.6708 0.6701 0.7488; 0.8551 0.9291 0.7464", "O": "0.1599 0.2430 0.1908; 0.0000 0.1574 0.4380; 0.1659 0.4139 0.4402; 0.1599 0.2430 0.6908; 0.0000 0.1574 0.9380; 0.1659 0.4139 0.9402; 0.0000 0.5006 0.1902; 0.1636 0.7590 0.1908; 0.0000 0.6670 0.4400; 0.1585 0.9218 0.4386; 0.0000 0.5006 0.6902; 0.1636 0.7590 0.6907; 0.0000 0.6670 0.9400; 0.1585 0.9218 0.9386; 0.3272 0.9974 0.1911; 0.5000 0.2508 0.1907; 0.3336 0.1665 0.4402; 0.5000 0.4186 0.4404; 0.3272 0.9974 0.6911; 0.5000 0.2508 0.6907; 0.3336 0.1665 0.9402; 0.5000 0.4186 0.9404; 0.3299 0.5008 0.1909; 0.5000 0.7493 0.1900; 0.3310 0.6682 0.4401; 0.5000 0.9173 0.4401; 0.3299 0.5008 0.6909; 0.5000 0.7493 0.6900; 0.3310 0.6682 0.9401; 0.5000 0.9173 0.9401; 0.6728 0.9974 0.1911; 0.8401 0.2430 0.1908; 0.6664 0.1664 0.4402; 0.8341 0.4139 0.4402; 0.6728 0.9974 0.6911; 0.8401 0.2430 0.6908; 0.6664 0.1664 0.9402; 0.8341 0.4139 0.9402; 0.6701 0.5008 0.1909; 0.8364 0.7590 0.1908; 0.6690 0.6682 0.4401; 0.8415 0.9218 0.4386; 0.6701 0.5008 0.6909; 0.8364 0.7590 0.6908; 0.6690 0.6682 0.9401; 0.8415 0.9218 0.9386"}}, "run_times": ["one phase's search with PET-MAD, and its r²SCAN+rVV10 relaxations in our DFT code (96 atoms): 60 s on 4 vCPUs (AMD EPYC).", "r²SCAN+rVV10 single points in our DFT code with a vacancy on each distinct site, and relaxations with steps from PET-MAD, 2 runs (94 to 95 atoms): 81 to 532 s each on 8 vCPUs (AMD EPYC).", "r²SCAN+rVV10 relaxations and responses to fields and strains, for 1 phase, in our DFT code (94 atoms): 2,081 s on 16 vCPUs (AMD EPYC 9R45).", "the phases relaxed again in r²SCAN, in our DFT code, with steps from PET-MAD (94 atoms): 55 s on 8 vCPUs (AMD EPYC).", "r²SCAN relaxations and responses to fields and strains, for 1 phase, in our DFT code (94 atoms): 2,809 s on 16 vCPUs (AMD EPYC).", "the phases relaxed again in PBEsol, in our DFT code, with steps from PET-MAD (94 atoms): 33 s on 8 vCPUs (AMD EPYC).", "PBEsol relaxations and responses to fields and strains, for 1 phase, in our DFT code (94 atoms): 4,848 s on 16 vCPUs (Intel Xeon).", "the phases relaxed again in LDA, in our DFT code, with steps from PET-MAD (94 atoms): 40 s on 8 vCPUs (AMD EPYC).", "LDA relaxations and responses to fields and strains, for 1 phase, in our DFT code (94 atoms): 2,636 s on 16 vCPUs (AMD EPYC).", "HSE06 relaxations and responses to fields and strains, for 1 phase, in our DFT code (94 atoms): 10,188 s on 16 vCPUs (Intel Xeon)."]}